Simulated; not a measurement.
{"formula": "SiPF", "space_group": "R3m", "property": "electric field gradients and quadrupole couplings", "method": {"name": "r²SCAN+rVV10", "program": "dft", "known_error": "In our tests on 74 crystals, 83 quadrupole couplings of various elements lay typically 10% from the measured ones, and within 25% four times in five, though small ones can be far off."}, "notes": ["The gradients are for atoms at rest. Vzz is the tensor's principal value of largest size.", "The remaining notes are on the crystal's structure and ground state.", "The gap in r²SCAN+rVV10 is typically 20 to 30% too narrow, by our tests."], "values": {"sites": {"Si": {"Vzz_1e21_V_per_m2": 1.51, "asymmetry": 0.0}, "P": {"Vzz_1e21_V_per_m2": -6.36, "asymmetry": 0.0}, "F": {"Vzz_1e21_V_per_m2": 10.8, "asymmetry": 0.0, "Vzz_axis": "along c (towards a neighbouring Si)"}}}, "structure": {"cell": {"a": 3.515, "c": 15.992}, "sites": [["Si", "3a", 0, 0, 0], ["P", "3a", 0, 0, 0.3924], ["F", "3a", 0, 0, 0.9001]], "relaxed_in": "r²SCAN+rVV10", "starting_structure": "a calculated one from the Alexandria database"}, "ground_state": {"method": "r²SCAN+rVV10", "program": "dft", "energy_above_hull_meV_per_atom": 81, "magnetic_order": "none"}, "notes_on_the_results": {"notes": ["By Löwdin's projections, F's p orbital along the axis of Vzz holds 1.78 electrons, and the two across it 1.91 each on average. These counts move charge from anions to cations, so they compare only between sites with like neighbours, and to about 0.03 electron. In our tests an imbalance of under 0.2 electron followed the gradient poorly."]}, "run_times": {"this_property": ["r²SCAN+rVV10 single point with electric field gradients (3 atoms, 864 k-points): 5 s on 4 vCPUs (AMD EPYC).", "r²SCAN+rVV10 single point (3 atoms, 864 k-points): 8 s on 4 vCPUs (AMD EPYC).", "Together these used 52 vCPU-seconds."]}}